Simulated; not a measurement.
{"formula": "RbNp2SbS8", "space_group": "Cm", "property": "relaxed structure and formation energy", "method": {"name": "r²SCAN+rVV10", "program": "dft", "known_error": "On compounds of Pa to Cm in our tests, with or without rVV10, it missed over 50 measured formation enthalpies by 0.07 to 0.08 eV per atom and 147 volumes by 2.2% on average."}, "notes": ["A learned potential took the relaxation's first steps, and DFT finished it. No distortion of lower symmetry was looked for, except any that an order of spins or orbitals brings, so the crystal may be unstable against one.", "The values with spin–orbit coupling rest on a further run, with no atom moved and the spins started along c. All the others leave it out. With Pa to Cm we haven't tested the coupling's effect on the formation energy against measurement, and it can differ much between functionals and between programs.", "The hull is built from a list of measured and predicted phases of these elements, in the same method. Most of those were relaxed by a learned potential and then loosely by DFT, which in a few left the potential's cell as it was.", "In our tests the cohesive energies of Th to Cm missed by up to 1 eV per atom.", "A label such as S1 counts that element's sites, in the structure's order.", "Our list of phases has no other structure of this formula, so none was compared.", "A partly filled 5f shell has several states in r²SCAN, and a calculation can end in one that is up to 0.1 eV per atom above the lowest, with another gap and another ranking of the magnetic orders.", "The moments on neptunium are the spins alone, without the orbital moment, which opposes the spin and is usually as large or larger. The real moments on neptunium, and their order, may be quite different, or they may vanish.", "Neptunium has no stable isotope, so this crystal is radioactive.", "r²SCAN+rVV10 can choose the wrong magnetic order, or give one to a crystal that really has none."], "caution": "Some of these results are doubtful; see the notes after them.", "structure": {"cell": {"a": 7.996, "b": 11.102, "c": 7.177, "beta": 106.41}, "sites": [["Rb", "2a", 0, 0, 0], ["Np", "4b", 0.1296, 0.2519, 0.5304], ["Sb", "2a", 0.456, 0, 0.838], ["S", "2a", 0.1603, 0, 0.6175], ["S", "2a", 0.6445, 0, 0.6212], ["S", "4b", 0.3227, 0.1653, 0.2828], ["S", "4b", 0.3153, 0.3506, 0.2938], ["S", "4b", 0.4467, 0.2396, 0.7956]], "relaxed_in": "r²SCAN+rVV10", "before_relaxation": {"source": "a guess, made by putting other elements into another crystal's structure, and relaxing or resizing it with learned potentials", "space_group": "Cm", "cell": {"a": 7.988, "b": 11.15, "c": 7.59, "beta": 105.36}, "sites": [["Rb", "2a", 0, 0, 0], ["Np", "4b", 0.1314, 0.2504, 0.5309], ["Sb", "2a", 0.4544, 0, 0.8214], ["S", "2a", 0.1598, 0, 0.6162], ["S", "2a", 0.6464, 0, 0.6175], ["S", "4b", 0.3237, 0.1657, 0.298], ["S", "4b", 0.3237, 0.3505, 0.3071], ["S", "4b", 0.445, 0.2389, 0.7826]]}}, "values": {"formation_energy_eV_per_atom": -1.254, "energy_above_hull_meV_per_atom": 0, "cohesive_energy_eV_per_atom": 4.43, "band_gap_eV": 0.4, "gap_is_direct": true, "least_direct_gap_eV": 0.4, "density_g_per_cm3": 5.1, "volume_Å3_per_atom": 25.46, "magnetic_order": "ferromagnetic", "kind_of_order_is_decided_in_this_method": false, "net_moment_μB_per_formula_unit": 6.0, "formation_energy_with_spin_orbit_eV_per_atom": -1.242, "band_gap_with_spin_orbit_eV": 0.35, "dimensions_of_bonding": 3, "is_polar": true, "nearest_neighbours_Å": {"S–S": 2.06, "Sb–S": 2.45, "Np–S": 2.71, "Rb–S": 3.22}, "neighbours": {"Rb": "8 S (2 at 3.22, 1 at 3.33 and 5 at 3.34 Å)", "Np": "8 S at 2.71 to 2.86 Å", "Sb": "4 S (2 at 2.45 and 2 at 2.68 Å) [SbS₄, all to one side, with angles of 86, 104 and 167°]", "S1, S2 and S5": "1 Sb at 2.45 to 2.68 Å, 2 Np at 2.71 to 2.86 Å and 1 Rb at 3.22 to 3.34 Å", "S3 and S4": "1 S at 2.06 Å, 2 Np at 2.75 to 2.84 Å and 1 Rb at 3.34 Å"}, "shortest_distances_of_other_pairs_Å": {"Np–Np": 4.0}, "lowest_mixture_of_other_formulas": [{"formula": "RbNp2S6", "space_group": "Immm", "share_of_atoms": 0.375, "formation_energy_eV_per_atom": -1.56, "structure_is_from": "OQMD"}, {"formula": "NpS3", "space_group": "P2_1/m", "share_of_atoms": 0.333, "formation_energy_eV_per_atom": -1.421, "structure_is_by_analogy": true}, {"formula": "RbSb2S4", "space_group": "P-1", "share_of_atoms": 0.292, "formation_energy_eV_per_atom": -0.63, "structure_is_by_analogy": true}], "energy_above_that_mixture_meV_per_atom": -12}, "notes_on_the_results": {"notes": ["Through its 8 S, Np shares faces with 2 Np, edges with 2 Sb, and corners with 2 Np. Through its 4 S, Sb shares edges with 4 Np. That count leaves out Rb.", "The formation energy is relative to bcc Rb, α-Np, rhombohedral Sb and orthorhombic S₈.", "The magnetic order is undecided, since the lowest states are too close to rank with confidence.", "The magnetic order is in doubt, since the runs that ranked the orders may have filled the orbitals differently.", "The band gap is direct, at Γ. Both edges of the gap belong to the majority spin. The conduction bands are as low at the zone-boundary point k = (0, 0, 0.5), to within 0.01 eV. r²SCAN puts the filled 5f levels of neptunium too high and the empty ones too low, so the real gap may be much wider than r²SCAN's. Here k is in the reciprocal axes of the conventional cell.", "Spin–orbit coupling changes the gap by at most a third, and on average narrows the direct gaps by under a third of the least one, so the bands are taken not to be inverted by it."]}, "run_times": {"relaxation_and_ground_state": ["The learned potential PET-OMat, first guess at the structure, which DFT may not use (12 atoms): 13 s on 4 vCPUs (AMD EPYC).", "r²SCAN+rVV10 single point, 5 runs (12 atoms): from 1.9 min (45 k-points, light settings) to 11 min (24 k-points, spin-polarised) on 4 vCPUs (Intel Xeon), summing to 39 min.", "r²SCAN+rVV10 single point, 13 runs (spin-polarised): from 18 s (12 atoms, 50 k-points, light settings) to 11 min (24 atoms, 72 k-points) on 16 vCPUs, summing to 54 min.", "r²SCAN+rVV10 relaxation, with its SCF unconverged, 2 runs (12 atoms, spin-polarised): 2.4 min (63 k-points) and 3.5 min (64 k-points) on 16 vCPUs (Intel Xeon).", "r²SCAN+rVV10 relaxation, 3 runs (spin-polarised): from 5.3 min (12 atoms, 64 k-points, 2 steps) to 15 min (12 atoms, 63 k-points, 8 steps) on 16 vCPUs (Intel Xeon), summing to 27 min.", "r²SCAN+rVV10 relaxation (24 atoms, 32 k-points, spin-polarised, 2 steps): 6.1 min on 32 vCPUs (Intel Xeon).", "r²SCAN+rVV10 single point with band energies, 3 runs (12 atoms, spin-polarised): from 2.7 min (128 k-points, bands at 11 k-points) to 6.7 min (128 k-points, bands at 111 k-points) on 16 vCPUs, summing to 13 min.", "r²SCAN+rVV10+SOC single point with band energies, 2 runs (12 atoms, 45 k-points): 15 min (bands at 17 k-points) and 26 min (with a search for the band edges over many further k-points) on 16 vCPUs (Intel Xeon).", "Together these used 44 vCPU-hours."]}}